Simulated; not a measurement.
{"formula": "BaMg2In2", "space_group": "P4/nmm", "property": "Bader charges", "method": {"name": "r²SCAN, with Bader's analysis of the density", "program": "our DFT code", "known_error": "In our tests on over 100 crystals, our DFT code's and VASP's mean charges of an element differed by 0.01 e in the median, and by about 0.3 e at most, in perchlorates, where our DFT code's match a calculation with all the electrons."}, "notes": ["Sites are numbered by element in the order of the structure's list, and are given only where an element's atoms differ by 0.05 e or more.", "A Bader charge is not an oxidation state: in a salt it's usually smaller, and in an alloy it also counts how the atoms share the space.", "Our own script averages the atoms' charges, and gives any maximum of the density on a bond between two like atoms of a non-metal or metalloid to those atoms.", "Electrons between the atoms, as in an electride, count as an atom's unless the density has a maximum there."], "caution": "The crystal's structure or ground state is in some doubt; see the notes after the results.", "structure": {"origin_choice": 2, "cell": {"a": 4.905, "c": 12.411}, "sites": [["Ba", "2c", 0.25, 0.25, 0.2497], ["Mg", "2a", 0.75, 0.25, 0], ["Mg", "2c", 0.25, 0.25, 0.6344], ["In", "2b", 0.75, 0.25, 0.5], ["In", "2c", 0.25, 0.25, 0.8671]], "relaxed_in": "r²SCAN", "starting_structure": "a calculated one from the Alexandria database"}, "values": {"mean_charges_e": {"Ba": 1.2, "Mg": 1.25, "In": -1.85}, "charges_of_unlike_sites_e": {"Mg1": 1.29, "Mg2": 1.22, "In1": -1.35, "In2": -2.36}, "mean_basin_volumes_Å3": {"Ba": 31.0, "Mg": 10.8, "In": 48.4}}, "ground_state": {"method": "r²SCAN", "program": "our DFT code", "energy_above_hull_meV_per_atom": 44, "magnetic_order": "none"}, "notes_on_the_results": {"notes": ["The remaining notes are on the crystal's structure and ground state.", "The crystal lies 44 meV per atom above another structure of this formula, one from the Materials Project in space group I4/mmm."]}, "run_times": {"this_property": ["Our DFT code, r²SCAN single point with Bader charges (10 atoms, 294 k-points): 33 s on 4 vCPUs (Intel Xeon)."]}}